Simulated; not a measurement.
{"formula": "Rb2UBr4Cl2", "space_group": "C2/m", "property": "electric field gradients and quadrupole couplings", "method": {"name": "r²SCAN+U (U = 1 eV on uranium)", "program": "dft", "known_error": "In our tests on 74 crystals, none a known magnet or with a U, 83 quadrupole couplings lay typically 10% from the measured ones, but small ones can be far off, and in four salts with nearly degenerate d orbitals Fe's Mössbauer splittings were mostly 1.6 to 3 times too large."}, "notes": ["The gradients are for atoms at rest. Vzz is the tensor's principal value of largest size. A coupling is the size of eQVzz/h, for the isotope's tabulated quadrupole moment Q (Stone, IAEA, INDC(NDS)-0833, 2021).", "Spin–orbit coupling is left out, which can move the gradients at and beside U. In our tests it moved some heavy elements' by next to nothing, and Bi's in Bi₂Se₃ by over half.", "The gradients are those of the magnetic state, whose order, uneven filling of the orbitals or slight distortion can give a site a gradient or an asymmetry that the structure's symmetry forbids. Where it makes a site's atoms differ, the largest is given. An NQR line leaves out the hyperfine field of that order, which would split it.", "The remaining notes are on the crystal's structure and ground state.", "The ground state's moments on uranium are the spins alone, without the orbital moments that spin–orbit coupling brings. The real moments on uranium, and their order, may be quite different, or they may vanish.", "In our tests on UO₂, CeO₂ and CeF₃, the gap in r²SCAN+U was about 1 to 3 eV too narrow (against the measured gaps in Chen and Kaltsoyannis, J. Phys. Chem. C 126, 11426, 2022; Lukens et al., Chemical Science, 2023; and Itoh et al., Journal of Luminescence, 2009).", "With spin–orbit coupling a gap in r²SCAN+U is usually too narrow, so it needn't be nearer the real one than the gap without.", "r²SCAN+U can choose the wrong magnetic order, or give one to a crystal that really has none."], "caution": "The crystal's structure or ground state is in some doubt; see the notes after the results.", "structure": {"cell": {"a": 12.86, "b": 7.789, "c": 6.35, "beta": 96.35}, "sites": [["Rb", "4i", 0.3398, 0, 0.7205], ["U", "2a", 0, 0, 0], ["Br", "8j", 0.0998, 0.2571, 0.7874], ["Cl", "4i", 0.1558, 0, 0.2967]], "relaxed_in": "r²SCAN+U (U = 1 eV on uranium)", "starting_structure": "a calculated one from the Alexandria database"}, "values": {"sites": {"Rb": {"Vzz_1e21_V_per_m2": -1.28, "asymmetry": 0.11, "isotope": "87Rb", "quadrupole_coupling_size_MHz": 4.14, "highest_NQR_line_MHz": 2.07}, "U": {"Vzz_1e21_V_per_m2": null}, "Br": {"Vzz_1e21_V_per_m2": 7.91, "asymmetry": 0.37, "isotope": "79Br", "quadrupole_coupling_size_MHz": 59.1, "highest_NQR_line_MHz": 30.2}, "Cl": {"Vzz_1e21_V_per_m2": 3.9, "asymmetry": 0.65, "Vzz_axis": "towards a neighbouring U", "isotope": "35Cl", "quadrupole_coupling_size_MHz": 7.7, "highest_NQR_line_MHz": 4.11}}}, "ground_state": {"method": "r²SCAN+U", "program": "dft", "energy_above_hull_meV_per_atom": 6, "magnetic_order": "ferromagnetic", "kind_of_order_is_decided_in_this_method": false}, "notes_on_the_results": {"notes": ["In 10²¹ V/m², Vzz comes out as +12.6 (asymmetry 0.78) at U. That isn't given as a value, since the f shell may be partly filled, and this calculation can't be relied on for which of its orbitals are filled.", "By Löwdin's projections, Cl's p orbital along the axis of Vzz holds 1.75 electrons, and the two across it 1.84 each on average. These counts move charge from anions to cations, so they compare only between sites with like neighbours, and to about 0.03 electron. In our tests an imbalance of under 0.2 electron followed the gradient poorly.", "The remaining notes are on the crystal's structure and ground state.", "The magnetic order is undecided, since the lowest states are too close to rank with confidence.", "The gap depends on the order: in r²SCAN+U and on the same k-points, another state, with opposed spins and no net moment, has a gap that is 0.10 eV wider.", "The electrons with a U may settle in several states, and this is the lowest that a search found in this cell."]}, "run_times": {"this_property": ["r²SCAN+U single point with electric field gradients (9 atoms, 144 k-points, spin-polarised): 16 s on 16 vCPUs (Intel Xeon).", "r²SCAN+U single point (9 atoms, 144 k-points, spin-polarised): 27 s on 16 vCPUs (Intel Xeon).", "Together these used 11 vCPU-minutes."]}}